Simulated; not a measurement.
{"series": "HfF2* → HfF* + F*, on the clean faces of conductors", "what_changes": "the face", "about": "These values are gathered from the members' own records, and the series may have further members that aren't given here. A pair of members is compared in the methods that have both. The methods disagree on it if two put it in opposite orders, each by more than any stated margin, and it's otherwise too close to tell if one is within that margin. Signs are counted likewise. A percentage is null where the mean size is within the margin. Agreement between methods doesn't show that they're right.", "quantities": [{"quantity": "the reaction's energy, in eV", "methods_and_checks": ["Plane-wave PAW DFT. rev-vdW-DF2 made the structures and vibrations, from starts that learned potentials proposed, and r²SCAN+rVV10, optB88-vdW and RPBE are single points on those structures. optB88-vdW is close kin to rev-vdW-DF2, so their agreement shows little, and RPBE has no dispersion, so it binds large fragments too weakly. A star marks what is adsorbed. Each fragment is alone in its cell on a clean face, where a film that grows is crowded and rough. Energies are electronic, with no zero-point energy unless they say so. Against 9 binding energies of H, O and small molecules on Ru, Rh and Ir, derived from measurements, the mean absolute error was 0.33 eV (29% of the mean size) in rev-vdW-DF2, 0.49 (43%) in r²SCAN+rVV10, 0.33 (29%) in optB88-vdW and 0.29 (25%) in RPBE. In rev-vdW-DF2, all of them were too strong. RPBE's error is mostly that of NH₃ and two alkanes, which it binds too weakly or not at all. In rev-vdW-DF2, 7 differences between them of over 0.2 eV (0.61 on average) were 25% off, and 100% had the right sign. So rev-vdW-DF2 missed our pass mark (0.2 eV and 25%, with differences under 50% off and 85% right in sign). Trends between faces are barely tested. No measured case had a halogen, a precursor or a large ligand, or was on Mo or a compound. In all 26 whole reactions that were checked against tabulated enthalpies (of metal halides, carbonyls and RuO₄), all four methods put the way from the gaseous precursor to the film too far uphill, by a mean 1.6 to 1.9 eV a molecule (47% to 57% of the mean size). Their spread doesn't show this error, and how it's shared among the steps is unknown."], "members": [{"member": "HfN(100)", "rev-vdW-DF2": 1.03, "r²SCAN+rVV10": 0.89, "optB88-vdW": 0.97, "RPBE": 0.53}, {"member": "HfSi(210)", "rev-vdW-DF2": 0.95, "r²SCAN+rVV10": 1.14, "optB88-vdW": 0.95, "RPBE": 0.63}], "agreement": {"margin": 0.05, "all methods but RPBE": {"on_each_member's_sign": {"agree": 2, "disagree": 0}, "on_each_pair's_order": {"agree": 0, "disagree": 1}}, "all methods": {"on_each_member's_sign": {"agree": 2, "disagree": 0}, "on_each_pair's_order": {"agree": 0, "disagree": 1}}, "r²SCAN+rVV10 against rev-vdW-DF2": {"on_each_member's_sign": {"agree": 2, "disagree": 0}, "on_each_pair's_order": {"agree": 0, "disagree": 1}, "mean_difference": 0.025, "mean_absolute_difference_as_percent_of_the_mean_size": 16.7, "mean_absolute_difference_in_changes_between_members_as_percent_of_their_mean_size": 412.5}, "optB88-vdW against rev-vdW-DF2": {"on_each_member's_sign": {"agree": 2, "disagree": 0}, "on_each_pair's_order": {"agree": 0, "disagree": 0, "too_close_to_tell": 1}, "mean_difference": -0.03, "mean_absolute_difference_as_percent_of_the_mean_size": 3.0, "mean_absolute_difference_in_changes_between_members_as_percent_of_their_mean_size": 75.0}, "RPBE against rev-vdW-DF2": {"on_each_member's_sign": {"agree": 2, "disagree": 0}, "on_each_pair's_order": {"agree": 0, "disagree": 1}, "mean_difference": -0.41, "mean_absolute_difference_as_percent_of_the_mean_size": 41.4, "mean_absolute_difference_in_changes_between_members_as_percent_of_their_mean_size": 225.0}}}, {"quantity": "the barrier, as the rise from the reactants to the highest of them, the top and the products, in eV", "methods_and_checks": ["Plane-wave PAW DFT. rev-vdW-DF2 made the structures and vibrations, from starts that learned potentials proposed, and r²SCAN+rVV10, optB88-vdW and RPBE are single points on those structures. optB88-vdW is close kin to rev-vdW-DF2, so their agreement shows little, and RPBE has no dispersion, so it binds large fragments too weakly. A star marks what is adsorbed. Each fragment is alone in its cell on a clean face, where a film that grows is crowded and rough. Energies are electronic, with no zero-point energy unless they say so. Against 15 barriers of small molecules on Ru, Rh, Ir and NiAl, derived from measurements (three are those of functionals that match molecular beams, one of them RPBE), the mean absolute error was 0.41 eV (46% of the mean size) in rev-vdW-DF2, 0.50 (55%) in r²SCAN+rVV10, 0.35 (39%) in optB88-vdW and 0.16 (18%) in RPBE. On average rev-vdW-DF2 put the 7 from the gas 0.56 eV (77%) too low, the 5 splittings on the surface 0.29 eV (31%) too low and the 3 recombinations 0.28 eV (22%) too high. In rev-vdW-DF2, 29 differences between them of over 0.2 eV (0.87 on average) were 58% off, and 86% had the right sign. So rev-vdW-DF2 missed our pass mark (0.2 eV and 25%, with differences under 50% off and 85% right in sign). RPBE met it. Trends between faces are barely tested. No measured case had a halogen, a precursor or a large ligand, or was on Mo or a silicide. In all 26 whole reactions that were checked against tabulated enthalpies (of metal halides, carbonyls and RuO₄), all four methods put the way from the gaseous precursor to the film too far uphill, by a mean 1.6 to 1.9 eV a molecule (47% to 57% of the mean size). Their spread doesn't show this error, and how it's shared among the steps is unknown."], "members": [{"member": "HfN(100)", "rev-vdW-DF2": 1.78, "r²SCAN+rVV10": 1.74, "optB88-vdW": 1.73, "RPBE": 1.71}, {"member": "HfSi(210)", "rev-vdW-DF2": 1.61, "r²SCAN+rVV10": 1.83, "optB88-vdW": 1.63, "RPBE": 1.42}], "agreement": {"margin": 0.05, "all methods but RPBE": {"on_each_member's_sign": {"agree": 2, "disagree": 0}, "on_each_pair's_order": {"agree": 0, "disagree": 1}}, "all methods": {"on_each_member's_sign": {"agree": 2, "disagree": 0}, "on_each_pair's_order": {"agree": 0, "disagree": 1}}, "r²SCAN+rVV10 against rev-vdW-DF2": {"on_each_member's_sign": {"agree": 2, "disagree": 0}, "on_each_pair's_order": {"agree": 0, "disagree": 1}, "mean_difference": 0.09, "mean_absolute_difference_as_percent_of_the_mean_size": 7.7, "mean_absolute_difference_in_changes_between_members_as_percent_of_their_mean_size": 152.9}, "optB88-vdW against rev-vdW-DF2": {"on_each_member's_sign": {"agree": 2, "disagree": 0}, "on_each_pair's_order": {"agree": 1, "disagree": 0}, "mean_difference": -0.015, "mean_absolute_difference_as_percent_of_the_mean_size": 2.1, "mean_absolute_difference_in_changes_between_members_as_percent_of_their_mean_size": 41.2}, "RPBE against rev-vdW-DF2": {"on_each_member's_sign": {"agree": 2, "disagree": 0}, "on_each_pair's_order": {"agree": 1, "disagree": 0}, "mean_difference": -0.13, "mean_absolute_difference_as_percent_of_the_mean_size": 7.7, "mean_absolute_difference_in_changes_between_members_as_percent_of_their_mean_size": 70.6}}}]}